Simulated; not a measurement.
{"formula": "La2MgHf", "space_group": "P4/mmm", "property": "orbital make-up of the electronic states", "method": {"name": "r²SCAN, with Löwdin's projections of the states", "program": "our DFT code", "known_error": "In our tests on 61 crystals, our DFT code and VASP agreed within 0.05 eV on a centre and 1 point on a share nine times in ten, but another choice of orbitals often changes a share by 10 to 60% of itself, and typically moves a centre by 0.1 eV, or by 0.3 for an early metal's d and 0.7 for a metal's p."}, "notes": ["Our DFT code projects the states on free atoms' orbitals, made orthogonal by Löwdin's method, and our own script averages over energy, so counts and shares are approximate.", "A shell's centre is the mean energy of the middle 80% of its filled states, over all its element's atoms, and its marks are the means around their 10% and 90% points. Its count includes its share of the bonds, so a formally empty shell has one too.", "Energies are from the Fermi level, and states are counted down to −12 eV, or −17 for La 5d and Hf 5d. A shell may have gaps between its marks, so its centre is a mean and needn't be a level. Weight in a distant band can pull a mark far out, and the centre too.", "Densities of states are of both spins, and are converged to about 5%, except beside narrow peaks and in dips. Those at the Fermi level are averaged over about 0.1 eV, so beside a steep edge they take in its tail.", "The rest of the states lies in shells that aren't named, such as most elements' outer s, or in no orbital, as between the atoms. Most metals' empty p shells aren't projected on, so their neighbours' counts and shares take in part of that weight.", "The d shell of La is wide enough to take in part of the neighbours' states, so its weight in the filled states and at the Fermi level can be too high.", "The f shell of La is empty in the free atom, so its count is mixed in from other states, and its weight in the filled states and at the Fermi level depends much on the projection.", "These states are calculated without spin–orbit coupling, which would split Hf 5d."], "structure": {"cell": {"a": 3.443, "c": 10.039}, "sites": [["La", "2g", 0, 0, 0.2587], ["Mg", "1c", 0.5, 0.5, 0], ["Hf", "1d", 0.5, 0.5, 0.5]], "relaxed_in": "r²SCAN", "starting_structure": "a calculated one from the Alexandria database"}, "values": {"filled_shells": {"La 5d": {"electrons_per_atom": 2.7, "centre_eV": -1.22, "lower_mark_eV": -2.9, "upper_mark_eV": -0.2}, "La 4f": {"electrons_per_atom": 0.1, "centre_eV": -0.64, "lower_mark_eV": -1.8, "upper_mark_eV": -0.1}, "Hf 5d": {"electrons_per_atom": 2.7, "centre_eV": -0.86, "lower_mark_eV": -2.2, "upper_mark_eV": -0.2}}, "states_at_the_fermi_level_per_eV_per_atom": 0.98, "mean_states_per_eV_per_atom_in_ranges_from_the_fermi_level": {"−1.5 to 0 eV": 1.27, "−0.3 to 0 eV": 1.11, "0 to 0.3 eV": 1.02, "0 to 1.5 eV": 1.16}, "shares_at_the_fermi_level_percent": {"La 5d": 50, "Hf 5d": 25, "La 4f": 6, "the rest": 18}, "states_at_the_fermi_level_per_eV_per_atom_of_its_element": {"La 5d": 0.99, "La 4f": 0.12, "Hf 5d": 0.99}}, "ground_state": {"method": "r²SCAN", "program": "our DFT code", "energy_above_hull_meV_per_atom": 170, "magnetic_order": "none"}, "notes_on_the_results": {"notes": ["Within 1.5 eV of the Fermi level the density of states, per eV and atom and averaged over about 0.1 eV, is highest (1.89) at the upper end of that range. Within 1.5 eV of the Fermi level it is lowest (0.43) at the lower end of that range."]}, "run_times": {"this_property": ["Our DFT code, r²SCAN single point with density of states (4 atoms, 400 k-points, 2,527-point k-mesh for the density of states): 27 s on 4 vCPUs (Intel Xeon)."]}}